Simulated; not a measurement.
{"formula": "Ca2Bi2O5", "space_group": "P-1", "property": "Seebeck coefficient against doping and temperature", "of": {"carriers": "electrons"}, "method": {"name": "Boltzmann equation at a constant relaxation time, on r²SCAN's bands with spin–orbit coupling", "program": "The DFT code and BoltzTraP2 26.3.1", "known_error": "In our only tests with gaps over 1 eV in r²SCAN, on three oxides and TiCoSb, whose gaps reach 2.2 eV, it fell short of all 14 measured coefficients, typically by a third. Our checks add no k-points between the lines that a note describes, so a value can occasionally be off by several times what they show, above all where many bands cross near an edge, as in a supercell."}, "notes": ["Each mass is that of one parabolic band with as many electrons and the same conductivity or Seebeck coefficient.", "The values without an axis are for grains of all orientations side by side. In so low a symmetry the axes are the conductivity's principal ones, which are found anew at each doping and temperature.", "While one sign of carrier conducts, the coefficient depends on how the relaxation time changes with energy, and not on its length. The second set of values has scattering in proportion to the density of states, which in doped crystals missed measurements by more, nearly always falling short, and sometimes had the wrong sign.", "The highest power factor is sought among the dopings of 10¹⁷ to 10²¹ per cm³ that give the coefficient the carriers' own sign, and leave the Fermi level within 0.5 eV of the gap.", "Doping only moves the Fermi level in the static crystal's bands, which is crude at 10²¹ per cm³. Phonon drag and polarons are left out, and whether the crystal can be so doped or so heated isn't calculated."], "caution": "The crystal's structure or ground state is in some doubt; see the notes after the results.", "values": {"net_doping_per_cm3": [1e+18, 1e+19, 1e+20, 1e+21], "seebeck_coefficient_microvolt_per_K": {"300 K": [-635, -437, -238, -28], "600 K": [-673, -475, -275, -64], "900 K": [-700, -501, -302, -99]}, "seebeck_coefficient_with_scattering_by_density_of_states_microvolt_per_K": {"300 K": [-612, -414, -217, -28], "600 K": [-664, -465, -266, -61], "900 K": [-693, -494, -296, -94]}, "seebeck_coefficient_by_axis_microvolt_per_K": {"best conducting": {"300 K": [-635, -436, -238, -28], "600 K": [-672, -473, -273, -61], "900 K": [-697, -498, -299, -95]}, "second": {"300 K": [-628, -430, -230, -19], "600 K": [-666, -467, -267, -56], "900 K": [-694, -496, -296, -93]}, "third": {"300 K": [-684, -485, -286, -62], "600 K": [-713, -514, -315, -105], "900 K": [-736, -537, -338, -135]}}, "conductivity_over_relaxation_time_1e18_per_ohm_m_s": {"300 K": [0.007, 0.07, 0.67, 4.0], "600 K": [0.0043, 0.043, 0.41, 2.7], "900 K": [0.0029, 0.029, 0.28, 2.0]}, "conductivity_over_relaxation_time_by_axis_1e18_per_ohm_m_s": {"best conducting": {"300 K": [0.013, 0.12, 1.2, 7.1], "600 K": [0.0076, 0.076, 0.73, 4.7], "900 K": [0.0052, 0.051, 0.5, 3.5]}, "second": {"300 K": [0.0073, 0.072, 0.69, 3.7], "600 K": [0.0042, 0.042, 0.4, 2.5], "900 K": [0.0028, 0.028, 0.27, 1.8]}, "third": {"300 K": [0.0012, 0.012, 0.13, 1.2], "600 K": [0.0011, 0.011, 0.11, 0.9], "900 K": [0.00089, 0.0088, 0.087, 0.74]}}, "fermi_level_above_the_conduction_band_bottom_eV": {"300 K": [-0.14, -0.08, -0.02, 0.07], "600 K": [-0.33, -0.21, -0.09, 0.06], "900 K": [-0.54, -0.36, -0.18, 0.03]}, "conductivity_mass_in_electron_masses": {"300 K": [4.0, 4.0, 4.2, 7.0], "600 K": [6.6, 6.6, 6.9, 10], "900 K": [9.6, 9.6, 9.9, 14]}, "seebeck_mass_in_electron_masses": {"300 K": [3.0, 3.0, 2.9, 0.95], "600 K": [2.0, 2.0, 1.9, 1.1], "900 K": [1.6, 1.6, 1.6, 1.2]}, "highest_power_factor_over_relaxation_time_1e10_W_per_m_K2_s": {"300 K": 4.0, "600 K": 3.6, "900 K": 3.4}, "doping_at_that_power_factor_per_cm3": {"300 K": 2e+20, "600 K": 2e+20, "900 K": 3e+20}, "seebeck_coefficient_at_that_power_factor_microvolt_per_K": {"300 K": -192, "600 K": -200, "900 K": -201}, "gap_of_these_bands_eV": 3.02}, "structure": {"cell": {"a": 10.112, "b": 10.165, "c": 10.524, "alpha": 107.45, "beta": 116.87, "gamma": 93.32}, "sites": [["Ca", "2i", 0.0232, 0.4407, 0.3368], ["Ca", "2i", 0.071, 0.6709, 0.161], ["Ca", "2i", 0.1552, 0.9101, 0.9771], ["Ca", "2i", 0.2992, 0.2841, 0.1855], ["Ca", "2i", 0.3947, 0.653, 0.4848], ["Ca", "2i", 0.3993, 0.8426, 0.8538], ["Bi", "2i", 0.0727, 0.8116, 0.5341], ["Bi", "2i", 0.189, 0.0734, 0.3326], ["Bi", "2i", 0.2507, 0.1655, 0.8215], ["Bi", "2i", 0.2926, 0.5572, 0.0138], ["Bi", "2i", 0.3484, 0.4248, 0.6478], ["Bi", "2i", 0.4793, 0.9305, 0.3051], ["O", "2i", 0.0248, 0.0636, 0.7223], ["O", "2i", 0.0722, 0.5858, 0.9231], ["O", "2i", 0.1029, 0.1203, 0.1382], ["O", "2i", 0.12, 0.4239, 0.5786], ["O", "2i", 0.1362, 0.769, 0.7366], ["O", "2i", 0.152, 0.6708, 0.4081], ["O", "2i", 0.1949, 0.3403, 0.9668], ["O", "2i", 0.2228, 0.8829, 0.22], ["O", "2i", 0.3015, 0.959, 0.6773], ["O", "2i", 0.3254, 0.4049, 0.4339], ["O", "2i", 0.3315, 0.0897, 0.9968], ["O", "2i", 0.3251, 0.606, 0.232], ["O", "2i", 0.3991, 0.8324, 0.0724], ["O", "2i", 0.4286, 0.1331, 0.3409], ["O", "2i", 0.441, 0.638, 0.7257]], "relaxed_in": "r²SCAN", "starting_structure": "a calculated one from the Materials Project"}, "ground_state": {"method": "r²SCAN", "program": "dft", "energy_above_hull_meV_per_atom": 7, "magnetic_order": "none"}, "notes_on_the_results": {"notes": ["The bands have a gap of 3.02 eV, against a gap of 3.09 eV without spin–orbit coupling.", "Within 0.3 eV of their bottom, the conduction bands have minima at the zone-boundary point k = (0.5, 0, 0) (one valley), at Γ (one valley, 0.18 eV higher) and at the zone-boundary point k = (0, 0.5, 0) (one valley, 0.28 eV higher). Here k is in the reciprocal axes of the conventional cell. Valleys with a barrier of under 15 meV between them count as one. Where two bands cross, the interpolation can make the crossing look like a valley.", "The sums count the calculated bands' states within 1.2 eV of the band edges, with BoltzTraP2's limit on the Fermi function's argument (fd._FD_XMAX) set to 60. For the second set, our script finds the mean squared velocity at each energy in bins of 0.005 meV, on up to eight randomly shifted k-meshes.", "BoltzTraP2 interpolated the bands from 1,124 k-points that symmetry leaves distinct, and misses further points near the edges by about 1 meV. The crystal's lattice planes lie up to 9.4 Å apart, so each k-point near a band edge was put on a line of 16 across the zone, at right angles to those planes. As a check, the sums were repeated with lines of half as many, and with a Fourier series that is smoother from one line to the next, each time with other random shifts. That changes the given tables of Seebeck coefficients and conductivities by 1% or less, with a coefficient's size taken as at least 86 μV/K and at most 500.", "The remaining notes are on the crystal's structure and ground state.", "Learned potentials relaxed some other structures of this formula and put them higher, and DFT didn't calculate them, so one may still be lower.", "Without spin–orbit coupling, a wide gap in r²SCAN of an oxide of Bi is typically within about 10% of the measured edge of absorption."]}, "run_times": {"this_property": ["r²SCAN+SOC single point with band energies, 3 runs (54 atoms, 18 k-points): from 2.3 min (bands at 26 k-points) to 3.9 min (bands at 54 k-points) on 16 vCPUs (AMD EPYC), summing to 9.9 min.", "r²SCAN+SOC single point with band energies, 12 runs (54 atoms, 18 k-points): from 12 min to 18 min (both of those: bands at 86 k-points) on 16 vCPUs (Intel Xeon), summing to 2.7 h.", "BoltzTraP2, band interpolation and Boltzmann transport, 3 runs (54 atoms, 37 bands): from 25 s (564 irreducible k-points) to 26 s (1,124 irreducible k-points) on 4 vCPUs (AMD EPYC), summing to 76 s.", "BoltzTraP2, band interpolation and search for valleys (54 atoms, 37 bands, 95 irreducible k-points): 2 s on 4 vCPUs (AMD EPYC).", "Together these used 46 vCPU-hours."]}}